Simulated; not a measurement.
{"material": "amorphous Al₇₈Ti₂₂ oxide", "family": "silicate glasses and oxynitrides", "design": {"base": "Al", "second": "Ti", "second_percent": 22, "third": null, "third_percent": 0, "fourth": null, "fourth_percent": 0, "nitrogen": 0}, "nominal_atomic_percent": {"Al": 29.89, "O": 61.69, "Ti": 8.43}, "method": "One cell of this glass, which learned potentials quenched from the melt and DFT then relaxed. One cell's values scatter about the glass's. Springs kept the hot anions from pairing. So fast a quench leaves more disorder than a real glass has, and the composition may really crystallise or unmix. VASP then calculated the cells in r²SCAN+rVV10 at one k-point, without spin. A learned potential proposes how the ions follow a strain or a field, and directions in which it slides are pinned. That can leave one cell's modulus a fifth too high. The moduli are Voigt's averages, an upper bound. Neighbours are counted within 1.32 times the cation's usual distance to its three nearest anions, and their means are over the cations. The mean bond length averages each kind of bond's median. The formation energy is from the elements' crystals and molecules, with no correction. The electrons' responses are plain r²SCAN's. The spectrum is of independent electrons on a finer mesh, with the empty bands raised by HSE06's shift. Tauc's line is fitted where α is 30,000 to 200,000 per cm, and no gap is given where it ends well below the cells' lowest transitions. The index is at 633 nm, from ε∞ in a finite field, with that spectrum's dispersion.", "check_against_measurements": {"summary": "Against measurements on dense films and bulk glasses of oxides and oxynitrides, this method's mean error, and its root-mean-square error in a change, were: density 1% low and 5% (45 cases); Young's modulus 18% low and 21% (29 cases); index 1% high and 3% (34 cases); dielectric constant κ 3% low and 37% (76 cases); Tauc gap 13% low and 23% (31 cases, and 1 with no value). Over amorphous materials of all sorts, they were 1% high and 2% for 50 bond lengths, and 1% high and 13% for 53 coordination numbers. No formation energy or thermal conductivity was compared.", "properties": {"density": {"bar": "met", "least_change_taken_as_resolved": "12%"}, "Young's modulus": {"bar": "missed, with an error in a change of 21% (23% among films), against a bar of 11% and 64% for predicting no change", "least_change_taken_as_resolved": "26%"}, "refractive index": {"bar": "missed, with an error in a change of 4.1% among films, against a bar of 3.5% and 19% for predicting no change", "least_change_taken_as_resolved": "7%"}, "dielectric constant κ": {"bar": "missed, with an error in a change of 37% (45% among films), against a bar of 15% and 90% for predicting no change", "least_change_taken_as_resolved": "57%"}, "Tauc gap": {"bar": "missed, with an error in a change of 23%, against a bar of 9% and 39% for predicting no change", "least_change_taken_as_resolved": "26%"}, "mean bond length": {"bar": "missed, with an error in a change of 2.7% among films, against a bar of 2% and 22% for predicting no change", "least_change_taken_as_resolved": "4%"}, "mean coordination number": {"bar": "missed, with an error in a change of 13% (15% among films), against a bar of 10% and 69% for predicting no change", "least_change_taken_as_resolved": "17%"}}}, "atoms_in_the_cell": {"Al": 30, "O": 61, "Ti": 8}, "density_g_per_cm3": 3.241, "youngs_modulus_gpa": 136.745, "mean_coordination": 4.711, "mean_bond_length_angstrom": 1.837, "formation_energy_ev_per_atom": -3.233, "bulk_modulus_gpa": 108.023, "shear_modulus_gpa": 53.042, "failures": [], "structure_from_the_learned_potential": {"cubic_cell_side_angstrom": 10.375, "positions_angstrom": {"Al": [[7.399, 7.388, 9.582], [8.867, 1.15, 1.276], [6.755, 9.992, 0.716], [3.128, 2.017, 4.048], [10.225, 2.353, 3.895], [3.795, 0.625, 6.955], [3.853, 3.863, 1.275], [3.088, 6.136, 8.898], [2.139, 7.002, 5.639], [9.235, 0.951, 6.677], [10.294, 6.493, 0.379], [1.542, 4.316, 10.352], [0.454, 6.534, 8.034], [2.98, 9.287, 9.597], [10.31, 9.42, 0.342], [5.911, 2.895, 4.89], [4.568, 1.53, 9.655], [5.716, 9.89, 5.01], [6.581, 10.14, 8.063], [5.873, 1.574, 2.546], [4.232, 9.196, 2.594], [6.316, 4.397, 10.365], [6.72, 4.946, 2.738], [1.217, 9.463, 7.541], [9.153, 3.73, 1.119], [6.048, 5.077, 7.681], [2.442, 9.544, 4.492], [8.661, 8.263, 7.053], [5.066, 6.98, 0.485], [8.188, 2.562, 8.664]], "O": [[4.309, 9.086, 4.358], [6.368, 3.294, 3.233], [3.16, 4.845, 2.655], [3.795, 7.65, 9.662], [10.292, 8.136, 7.614], [7.364, 8.526, 8.231], [8.001, 5.363, 4.064], [7.787, 1.002, 7.94], [7.068, 1.404, 1.227], [10.208, 3.758, 4.954], [2.248, 2.917, 0.866], [7.683, 4.652, 1.2], [8.607, 9.927, 0.207], [8.497, 6.809, 6.112], [0.421, 0.584, 1.127], [2.388, 7.604, 3.775], [0.53, 9.466, 3.95], [0.448, 0.625, 7.318], [5.561, 10.145, 2.081], [5.359, 5.273, 1.319], [5.954, 3.903, 6.303], [8.591, 9.72, 6.166], [5.068, 3.02, 0.165], [6.074, 6.504, 6.54], [2.719, 10.112, 2.695], [1.517, 2.014, 3.357], [5.775, 0.145, 9.589], [1.917, 8.723, 5.989], [5.427, 10.196, 6.72], [9.093, 7.805, 3.645], [2.176, 3.511, 6.398], [3.176, 5.019, 10.327], [6.05, 1.156, 4.399], [10.149, 5.209, 7.104], [9.41, 1.176, 4.882], [9.212, 2.726, 7.221], [1.206, 9.136, 9.535], [2.976, 9.825, 7.947], [9.006, 2.502, 10.232], [4.179, 7.594, 1.911], [0.599, 6.414, 4.787], [0.121, 4.86, 1.029], [4.178, 1.934, 8.013], [8.523, 0.001, 2.698], [3.441, 5.826, 5.239], [1.205, 6.191, 9.595], [6.166, 6.078, 9.43], [3.037, 0.744, 5.315], [2.127, 6.53, 7.388], [4.162, 3.121, 4.882], [9.012, 6.777, 9.648], [6.497, 8.143, 0.51], [3.303, 0.442, 0.149], [5.679, 6.104, 3.711], [7.024, 3.887, 8.778], [0.229, 7.907, 1.368], [4.256, 5.075, 7.935], [0.977, 3.59, 8.881], [4.07, 2.106, 2.478], [6.932, 8.69, 4.64], [9.371, 2.572, 2.385]], "Ti": [[6.896, 6.853, 5.024], [0.521, 3.477, 7.213], [9.52, 5.41, 5.208], [3.8, 6.285, 3.35], [8.914, 9.674, 4.206], [3.755, 4.3, 6.282], [0.439, 7.789, 3.303], [2.099, 1.202, 1.562]]}}, "structure_relaxed_by_dft": {"cubic_cell_side_angstrom": 10.357, "positions_angstrom": {"Al": [[7.373, 7.374, 9.563], [8.854, 1.151, 1.258], [6.742, 9.974, 0.718], [3.118, 2.036, 4.051], [10.208, 2.34, 3.875], [3.795, 0.635, 6.942], [3.844, 3.865, 1.282], [3.086, 6.131, 8.873], [2.143, 7.003, 5.626], [9.208, 0.964, 6.646], [10.268, 6.485, 0.364], [1.546, 4.322, 10.333], [0.458, 6.507, 7.998], [2.978, 9.28, 9.582], [10.3, 9.412, 0.346], [5.917, 2.888, 4.886], [4.564, 1.534, 9.641], [5.701, 9.868, 5.0], [6.565, 10.117, 8.048], [5.86, 1.574, 2.536], [4.218, 9.176, 2.589], [6.302, 4.387, 0.004], [6.712, 4.941, 2.745], [1.217, 9.477, 7.531], [9.142, 3.728, 1.109], [6.04, 5.064, 7.679], [2.433, 9.537, 4.485], [8.663, 8.244, 7.06], [5.044, 6.959, 0.487], [8.167, 2.56, 8.638]], "O": [[4.297, 9.055, 4.351], [6.345, 3.288, 3.222], [3.137, 4.824, 2.67], [3.789, 7.646, 9.641], [10.298, 8.124, 7.604], [7.347, 8.511, 8.213], [7.979, 5.348, 4.087], [7.768, 0.999, 7.913], [7.056, 1.403, 1.217], [10.219, 3.747, 4.92], [2.244, 2.925, 0.869], [7.674, 4.65, 1.206], [8.596, 9.915, 0.193], [8.499, 6.793, 6.123], [0.426, 0.59, 1.131], [2.372, 7.583, 3.768], [0.509, 9.446, 3.949], [0.459, 0.676, 7.285], [5.544, 10.129, 2.078], [5.346, 5.265, 1.336], [5.954, 3.896, 6.298], [8.613, 9.694, 6.163], [5.057, 3.017, 0.177], [6.074, 6.493, 6.538], [2.703, 10.082, 2.689], [1.515, 1.999, 3.355], [5.761, 0.142, 9.572], [1.913, 8.725, 5.98], [5.414, 10.174, 6.708], [9.047, 7.768, 3.625], [2.176, 3.497, 6.36], [3.184, 5.027, 10.314], [6.034, 1.149, 4.393], [10.15, 5.154, 7.106], [9.36, 1.177, 4.853], [9.165, 2.744, 7.182], [1.206, 9.144, 9.515], [2.977, 9.824, 7.935], [8.994, 2.505, 10.2], [4.157, 7.573, 1.91], [0.583, 6.428, 4.816], [0.126, 4.859, 1.032], [4.172, 1.947, 7.998], [8.519, 10.35, 2.675], [3.454, 5.831, 5.234], [1.196, 6.154, 9.563], [6.14, 6.063, 9.423], [3.041, 0.753, 5.302], [2.132, 6.516, 7.365], [4.171, 3.134, 4.863], [8.984, 6.751, 9.609], [6.48, 8.125, 0.518], [3.302, 0.453, 0.149], [5.679, 6.103, 3.712], [7.002, 3.881, 8.771], [0.221, 7.896, 1.359], [4.25, 5.067, 7.919], [0.999, 3.544, 8.874], [4.046, 2.095, 2.475], [6.933, 8.683, 4.636], [9.359, 2.565, 2.366]], "Ti": [[6.899, 6.838, 5.026], [0.541, 3.397, 7.212], [9.515, 5.377, 5.234], [3.802, 6.268, 3.349], [8.86, 9.644, 4.196], [3.757, 4.293, 6.271], [0.416, 7.779, 3.308], [2.111, 1.206, 1.561]]}}, "run_times": ["melt and quench on the learned potential PET-MAD-S 1.6 (with VASP's single points, to correct its pressure), 6 runs (99 to 102 atoms): 5,921 to 6,767 s each on 4 vCPUs (AMD EPYC).", "r²SCAN+rVV10 relaxation in VASP, 6 runs (99 to 102 atoms): 310 to 759 s each on 16 vCPUs (AMD EPYC).", "r²SCAN response to a field in VASP, 4 runs (99 to 102 atoms): 736 to 1,443 s each on 16 vCPUs (AMD EPYC).", "r²SCAN+rVV10 force constants in VASP, 4 runs (99 to 102 atoms): 638 to 797 s each on 16 vCPUs (AMD EPYC).", "r²SCAN+rVV10 elastic constants in VASP, 6 runs (99 to 102 atoms): 648 to 1,417 s each on 16 vCPUs (AMD EPYC, Intel Xeon).", "HSE06 levels in VASP, 4 runs (99 to 102 atoms): 132 to 257 s each on 16 vCPUs (AMD EPYC).", "r²SCAN optical spectrum in VASP, 4 runs (99 to 102 atoms): 263 to 619 s each on 16 vCPUs (AMD EPYC)."]}